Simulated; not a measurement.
{"formula": "Bi3AsSe3", "space_group": "P2_1/m", "property": "Seebeck coefficient against doping and temperature", "of": {"carriers": "electrons"}, "method": {"name": "Boltzmann equation at a constant relaxation time, on HSE06's bands with spin–orbit coupling, as our own script fitted them to its levels and r²SCAN's", "program": "The DFT code and BoltzTraP2 26.3.1", "known_error": "In our tests on five undoped semimetals at 300 K, it had the wrong sign in two, and missed the measured coefficients by 8 to 79 μV/K, while it gave another, Fe₂VAl, a false gap of about 1 eV. In later tests with the DFT code on ScAs and WSi₂, whose bands overlap by over 1 eV, it had the right signs, and missed their small coefficients by up to 7 μV/K. In our tests on 16 doped crystals with gaps under 1 eV in r²SCAN, it missed 66 measured coefficients by 20 μV/K in the median, and nine in ten by under 70. Our checks add no k-points between the lines that a note describes, so a value can occasionally be off by several times what they show, above all where many bands cross near an edge, as in a supercell."}, "notes": ["The undoped values hang on the gap, and the coefficient above all on the assumption that electrons and holes have the same relaxation time.", "Each mass is that of one parabolic band with as many electrons and the same conductivity or Seebeck coefficient. Those are of the electrons alone, and count the undoped crystal's own among them.", "The values without an axis are for grains of all orientations side by side. In so low a symmetry the axes are the conductivity's principal ones, which are found anew at each doping and temperature.", "While one sign of carrier conducts, the coefficient depends on how the relaxation time changes with energy, and not on its length. The second set of values has scattering in proportion to the density of states, which in doped crystals missed measurements by more, nearly always falling short, and sometimes had the wrong sign.", "Doping only moves the Fermi level in the static crystal's bands, which is crude at 10²¹ per cm³. Phonon drag and polarons are left out, and whether the crystal can be so doped or so heated isn't calculated.", "The remaining notes are on the crystal's structure and ground state.", "Without spin–orbit coupling, the gap in r²SCAN+rVV10 of a compound of Pb, Bi or Po can be far wider than the real one, as it is in PbTe and Bi₂Te₃.", "With spin–orbit coupling a gap in r²SCAN+rVV10 is usually too narrow, so it needn't be nearer the real one than the gap without."], "caution": "Some of these results are doubtful; see the notes after them.", "values": {"net_doping_per_cm3": [1e+18, 1e+19, 1e+20, 1e+21], "seebeck_coefficient_microvolt_per_K": {"300 K": [-145, -166, -66, -34], "600 K": [-40, -127, -132, -60], "900 K": [-47, -72, -158, -82]}, "seebeck_coefficient_with_scattering_by_density_of_states_microvolt_per_K": {"300 K": [-53, null, -13, -3], "600 K": [-13, -30, -30, -10], "900 K": [-23, -26, -38, -17]}, "seebeck_coefficient_by_axis_microvolt_per_K": {"best conducting": {"300 K": [-121, -154, -55, -31], "600 K": [-14, -98, -114, -53], "900 K": [-37, -59, -137, -72]}, "second": {"300 K": [-208, -186, -79, -28], "600 K": [-153, -206, -148, -51], "900 K": [-146, -164, -184, -73]}, "third": {"300 K": [-187, -196, -91, -56], "600 K": [102, -62, -174, -95], "900 K": [119, null, -176, -124]}}, "conductivity_over_relaxation_time_1e18_per_ohm_m_s": {"300 K": [0.62, 2.7, 16, 87], "600 K": [2.8, 3.4, 14, 84], "900 K": [7.0, 7.2, 14, 79]}, "conductivity_over_relaxation_time_by_axis_1e18_per_ohm_m_s": {"best conducting": {"300 K": [1.3, 5.3, 27, 120], "600 K": [5.6, 6.4, 23, 110], "900 K": [12, 12, 21, 100]}, "second": {"300 K": [0.46, 2.3, 17, 100], "600 K": [2.2, 3.0, 16, 98], "900 K": [6.0, 6.5, 15, 92]}, "third": {"300 K": [0.086, 0.44, 3.5, 43], "600 K": [0.72, 0.77, 3.5, 43], "900 K": [2.9, 2.8, 4.3, 43]}}, "undoped_seebeck_coefficient_microvolt_per_K": {"300 K": -22, "600 K": -27, "900 K": -44}, "undoped_seebeck_coefficient_with_scattering_by_density_of_states_microvolt_per_K": {"300 K": -11, "600 K": -11, "900 K": -22}, "undoped_seebeck_coefficient_by_axis_microvolt_per_K": {"best conducting": {"300 K": 7, "600 K": -3, "900 K": -34}, "second": {"300 K": -110, "600 K": -143, "900 K": -144}, "third": {"300 K": null, "600 K": 122, "900 K": 123}}, "undoped_conductivity_over_relaxation_time_1e18_per_ohm_m_s": {"300 K": 0.52, "600 K": 2.8, "900 K": 7.0}, "undoped_conductivity_over_relaxation_time_by_axis_1e18_per_ohm_m_s": {"best conducting": {"300 K": 1.1, "600 K": 5.6, "900 K": 12}, "second": {"300 K": 0.35, "600 K": 2.1, "900 K": 6.0}, "third": {"300 K": 0.069, "600 K": 0.73, "900 K": 2.9}}, "undoped_carriers_of_each_sign_per_cm3": {"300 K": 7.8e+17, "600 K": 8.2e+18, "900 K": 3.1e+19}, "fermi_level_above_the_conduction_band_bottom_eV": {"300 K": [-0.01, 0.06, 0.17, 0.45], "600 K": [-0.02, 0.01, 0.15, 0.44], "900 K": [-0.01, 0.01, 0.11, 0.42]}, "conductivity_mass_in_electron_masses": {"300 K": [0.083, 0.1, 0.18, 0.32], "600 K": [0.15, 0.15, 0.2, 0.34], "900 K": [0.21, 0.21, 0.23, 0.36]}, "seebeck_mass_in_electron_masses": {"300 K": [0.26, 0.34, 0.49, 1.1], "600 K": [0.44, 0.46, 0.57, 1.0], "900 K": [0.59, 0.59, 0.65, 0.95]}, "highest_power_factor_over_relaxation_time_1e10_W_per_m_K2_s": {"300 K": 11, "600 K": 32, "900 K": 57}, "doping_at_that_power_factor_per_cm3": {"300 K": 9e+20, "600 K": 7e+20, "900 K": 6e+20}, "seebeck_coefficient_at_that_power_factor_microvolt_per_K": {"300 K": -37, "600 K": -71, "900 K": -103}, "with_a_coefficient_of_at_least_100_microvolt_per_K": {"highest_power_factor_over_relaxation_time_1e10_W_per_m_K2_s": {"300 K": 8.9, "600 K": 26}, "doping_at_that_power_factor_per_cm3": {"300 K": 3e+19, "600 K": 2e+20}, "seebeck_coefficient_at_that_power_factor_microvolt_per_K": {"300 K": -115, "600 K": -101}}, "gap_of_these_bands_eV": 0.04}, "structure": {"cell": {"a": 8.431, "b": 4.177, "c": 11.841, "beta": 93.71}, "sites": [["Bi", "2e", 0.1283, 0.25, 0.3645], ["Bi", "2e", 0.1584, 0.25, 0.881], ["Bi", "2e", 0.6295, 0.25, 0.3508], ["As", "2e", 0.1361, 0.25, 0.6317], ["Se", "2e", 0.0947, 0.25, 0.1315], ["Se", "2e", 0.6019, 0.25, 0.1188], ["Se", "2e", 0.6404, 0.25, 0.6198]], "relaxed_in": "r²SCAN+rVV10", "starting_structure": "a calculated one from the Alexandria database"}, "ground_state": {"method": "r²SCAN+rVV10", "program": "dft", "energy_above_hull_meV_per_atom": 59, "magnetic_order": "none"}, "notes_on_the_results": {"notes": ["The bands are r²SCAN's, corrected by a fit to HSE06's own levels at 48 k-points. Near the edges the fit misses a point that is left out of it by about 12 meV, on average.", "The bands have a gap of 0.04 eV, against a gap of 0.03 eV in r²SCAN with spin–orbit coupling. A narrow gap or an overlap can change much with the method, and these results with it. HSE06 was made self-consistent on a thin k-mesh, which can widen a narrow gap by about 0.05 eV.", "Within 0.3 eV of their bottom, the conduction bands have minima at a point near k = (0.08, 0, −0.14) (2 valleys), at a point near k = (0, 0.45, 0) (2 valleys, 0.05 eV higher) and at a point near k = (0.02, 0, 0.11) (2 valleys, 0.24 eV higher). Here k is in the reciprocal axes of the conventional cell. Valleys with a barrier of under 15 meV between them count as one. Where two bands cross, the interpolation can make the crossing look like a valley.", "The sums count the calculated bands' states within 1.2 eV of the band edges, with BoltzTraP2's limit on the Fermi function's argument (fd._FD_XMAX) set to 60. For the second set, our script finds the mean squared velocity at each energy in bins of 0.005 meV, on up to eight randomly shifted k-meshes.", "BoltzTraP2 interpolated the bands from 2,338 k-points that symmetry leaves distinct, and misses further points near the edges by about 2 meV. The crystal's lattice planes lie up to 11.8 Å apart, so each k-point near a band edge was put on a line of 16 across the zone, at right angles to those planes. As a check, the sums were repeated with lines of half as many, and with a Fourier series that is smoother from one line to the next, and on a coarser mesh of the interpolated bands, each time with other random shifts. That changes the given tables of Seebeck coefficients and conductivities by 5% or less, with a coefficient's size taken as at least 86 μV/K and at most 500. Any that it changes by over 5%, or doesn't give, is null, as is an axis's coefficient wherever its conductivity is. So is any mass or power factor that rests on one, or itself changes by over 10%, or whose best doping isn't settled.", "The undoped crystal's own electrons and holes change the coefficient by 10 μV/K or more up to 10¹⁸ per cm³ at 300 K, up to 10¹⁹ at 600 K and up to 10²⁰ at 900 K, and the second set's often at heavier doping and lower temperature too. Those values hang on the gap, and on giving electrons and holes the same relaxation time.", "The highest power factor is sought among the dopings of 10¹⁷ to 10²¹ per cm³ that give the coefficient the carriers' own sign, and leave the Fermi level within 0.5 eV of the gap. At 300 and 600 K its coefficient is under 100 μV/K in size, so the carriers' own conduction of heat would leave a poor thermoelectric."]}, "run_times": {"this_property": ["r²SCAN single point (14 atoms, 24 k-points): 13 s on 4 vCPUs (AMD EPYC).", "r²SCAN single point (14 atoms, 100 k-points): 9 s on 16 vCPUs (AMD EPYC).", "r²SCAN single point with band energies, 4 runs (14 atoms, 60 k-points): from 9 s (bands at 22 k-points) to 17 s (bands at 120 k-points) on 16 vCPUs (AMD EPYC), summing to 54 s.", "r²SCAN single point with band energies (14 atoms, 60 k-points, bands at 11 k-points): 20 s on 4 vCPUs (AMD EPYC).", "r²SCAN+SOC single point with band energies, 16 runs (14 atoms, 48 k-points): from 14 s (bands at 6 k-points) to 2.6 min (bands at 33 k-points) on 16 vCPUs, summing to 17 min.", "Gaussian-process model of a hybrid's correction to the bands, 4 runs: 3 to 5 s each on 4 vCPUs (AMD EPYC), summing to 15 s.", "HSE06+SOC single point with band energies, 4 runs (14 atoms, 8 k-points, light settings): from 3.3 min to 4.1 min (both of those: bands at 9 k-points) on 32 vCPUs (Intel Xeon), summing to 14 min.", "r²SCAN+SOC single point with band energies, 24 runs (14 atoms, 48 k-points): from 85 s to 6.8 min (both of those: bands at 71 k-points) on 16 vCPUs (Intel Xeon), summing to 78 min.", "BoltzTraP2, band interpolation and Boltzmann transport, 4 runs (14 atoms, 11 bands): from 54 s to 1.9 min (both of those: 2,338 irreducible k-points) on 4 vCPUs, summing to 5.3 min.", "BoltzTraP2, band interpolation and search for valleys (14 atoms, 11 bands, 641 irreducible k-points): 19 s on 4 vCPUs (AMD EPYC).", "Together these used 34 vCPU-hours."]}}